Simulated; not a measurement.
{"formula": "Sr3Ca4Sn3N2", "space_group": "Cmmm", "property": "Mössbauer parameters", "of": {"nucleus": "119Sn"}, "method": {"name": "r²SCAN", "program": "dft", "known_error": "In our tests its isomer shifts missed 27 measured ones by 0.12 mm/s on average, and its splittings were typically a quarter off, and too large for tin(II)."}, "notes": ["The parameters are for atoms at rest. Velocities are for the γ ray of 23.87 keV. The splitting has the sign of eQVzz, for the excited level's tabulated quadrupole moment Q of −132 mb (Stone, IAEA, INDC(NDS)-0833, 2021). A site's number counts its element's sites in the structure's order.", "The isomer shift is against CaSnO₃ or SnO₂, from the density at the nucleus by a straight line that is fitted to the measured shifts of 27 sites. How well it ranks similar crystals hasn't been tested.", "Spin–orbit coupling is left out, which can move the gradients at and beside Sn. In our tests it moved some heavy elements' by next to nothing, and Bi's in Bi₂Se₃ by over half."], "caution": "The crystal's structure or ground state is in some doubt; see the notes after the results.", "values": {"sites": {"Sn1": {"isomer_shift_mm_per_s": 1.73, "quadrupole_splitting_mm_per_s": 0.47, "Vzz_1e21_V_per_m2": -5.37, "asymmetry": 0.59, "Vzz_axis": "along a"}, "Sn2": {"isomer_shift_mm_per_s": 2.03, "quadrupole_splitting_mm_per_s": 1.94, "Vzz_1e21_V_per_m2": -22.3, "asymmetry": 0.56, "Vzz_axis": "along c"}}, "mean_isomer_shift_mm_per_s": 1.93}, "structure": {"cell": {"a": 4.875, "b": 24.703, "c": 5.211}, "sites": [["Sr", "2a", 0, 0, 0], ["Sr", "4j", 0, 0.1003, 0.5], ["Ca", "4i", 0, 0.1999, 0], ["Ca", "4i", 0, 0.3984, 0], ["Sn", "2c", 0.5, 0, 0.5], ["Sn", "4j", 0, 0.289, 0.5], ["N", "4i", 0, 0.1091, 0]], "relaxed_in": "r²SCAN", "starting_structure": "a calculated one from the Open Quantum Materials Database"}, "ground_state": {"method": "r²SCAN", "program": "dft", "energy_above_hull_meV_per_atom": 11, "magnetic_order": "none"}, "notes_on_the_results": {"notes": ["By Löwdin's projections, Sn1's valence shell holds 1.30 s and 3.36 p electrons, of which the p orbital along the axis of Vzz holds 1.11 electrons, and the two across it 1.12 each on average; Sn2's valence shell holds 1.44 s and 3.07 p electrons, of which the p orbital along the axis of Vzz holds 1.28 electrons, and the two across it 0.89 each on average. These counts move charge from anions to cations, so they compare only between sites with like neighbours, and to about 0.03 electron. In our tests such counts followed large changes of a gradient, but not always those of about 10%. In a few test crystals an s electron was worth about +3.6 mm/s of shift, and a p electron −0.4.", "The remaining notes are on the crystal's structure and ground state.", "The ground state's bands, in r²SCAN, touch or overlap only slightly, and that functional can close a real gap."]}, "run_times": {"this_property": ["r²SCAN single point with electric field gradients, 2 runs (12 atoms): 10 s (320 k-points) and 15 s (640 k-points) on 16 vCPUs (AMD EPYC).", "r²SCAN single point (12 atoms, 320 k-points): 20 s on 16 vCPUs (AMD EPYC).", "Together these used 12 vCPU-minutes."]}}